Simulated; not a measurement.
{"formula": "SiSF2", "space_group": "Pnna", "property": "band gap", "method": {"name": "HSE06, without phonons or spin–orbit coupling, but for the values that name the coupling", "program": "dft"}, "structure": {"cell": {"a": 5.576, "b": 4.637, "c": 11.342}, "sites": [["Si", "4c", 0.25, 0, 0.151], ["S", "4d", 0.0044, 0.25, 0.25], ["F", "8e", 0.0916, 0.7005, 0.4297]], "relaxed_in": "r²SCAN+rVV10", "starting_structure": "a calculated one from the Alexandria database"}, "values": {"band_gap_eV": 5.33, "gap_type": "direct", "valence_top_at": "Γ", "conduction_bottom_at": "Γ", "least_direct_gap_eV": 5.33, "band_gap_with_spin_orbit_eV": 5.33}, "ground_state": {"method": "r²SCAN+rVV10", "program": "dft", "energy_above_hull_meV_per_atom": 44, "band_gap_eV": 4.55, "magnetic_order": "none"}, "notes_on_the_results": {"notes": ["Spin–orbit coupling doesn't change the gap in r²SCAN on this structure, and so is taken not to change HSE06's."], "on_the_method": {"known_error": "In our tests on crystals other than halides to which it gave 4 to 6 eV, HSE06 missed 14 measured band gaps by 0.4 eV on average, nearly always too narrow, and 28 edges of absorption by as much, either way."}}, "run_times": {"this_property": ["HSE06 single point with band energies (16 atoms, 16 k-points, bands at 4 k-points): 16 s on 16 vCPUs (AMD EPYC).", "r²SCAN single point, 2 runs (16 atoms): 11 s (40 k-points) and 17 s (144 k-points) on 4 vCPUs (AMD EPYC).", "r²SCAN single point with band energies (16 atoms, 40 k-points, bands at 72 k-points): 8 s on 16 vCPUs (AMD EPYC).", "r²SCAN single point with band energies (16 atoms, 40 k-points, bands at 4 k-points): 10 s on 4 vCPUs (AMD EPYC).", "r²SCAN+SOC single point with band energies (16 atoms, 40 k-points, with a search for the band edges over many further k-points): 13 s on 16 vCPUs (AMD EPYC).", "Together these used 12 vCPU-minutes.", "Of these, the runs added for a study of the band edges with spin–orbit coupling (methods run: r²SCAN, r²SCAN+SOC) used 8.1 vCPU-minutes.", "A calculation may also rest on runs that weren't added for it."]}}